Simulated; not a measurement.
{"formula": "Ni3AsSe", "space_group": "Pmc2_1", "property": "plasma frequency and Fermi velocity", "method": {"name": "r²SCAN", "program": "The DFT code and BoltzTraP2 26.3.1", "known_error": "In our tests on 28 metals, its plasma frequencies missed the measured ones by 13% in the median and were mostly too high, most of all in the magnets Fe and FeSn, at 1.7 and 2.6 times the measured."}, "notes": ["BoltzTraP2 interpolated the bands from 594 irreducible k-points. The sums over the Fermi surface are at 300 K, without spin–orbit coupling. The plasma frequency is Drude's, unscreened. All electrons are taken to have one mean free path λ, which isn't calculated. Correlations that make electrons heavier are left out."], "structure": {"cell": {"a": 3.701, "b": 6.693, "c": 5.958}, "sites": [["Ni", "2a", 0, 0.0796, 0], ["Ni", "2a", 0, 0.3014, 0.3839], ["Ni", "2b", 0.5, 0.185, 0.6481], ["As", "2b", 0.5, 0.1402, 0.2544], ["Se", "2a", 0, 0.3657, 0.7683]], "relaxed_in": "r²SCAN", "starting_structure": "a calculated one from the Alexandria database"}, "values": {"plasma_frequency_eV": 3.29, "rms_fermi_velocity_1e5_m_per_s": 2.83, "resistivity_times_mean_free_path_1e-16_ohm_m2": 14.5, "lowest_plasma_frequency_eV": 2.29, "highest_plasma_frequency_eV": 4.37, "resistivity_times_mean_free_path_along_best_axis_1e-16_ohm_m2": 8.93, "resistivity_times_mean_free_path_along_worst_axis_1e-16_ohm_m2": 30.4}, "ground_state": {"method": "r²SCAN", "program": "dft", "energy_above_hull_meV_per_atom": 49, "magnetic_order": "none"}, "notes_on_the_results": {"notes": ["The plasma frequency is 4.37 eV along a, 2.84 along c and 2.29 along b, with a root mean square of 3.29. On their own k-mesh, these sums have 0.76 states per eV and atom at the Fermi level.", "The resistivity times λ is 8.93 × 10⁻¹⁶ Ω m² along a, 15.9 along c and 30.4 along b, with a harmonic mean of 14.5."]}, "run_times": {"this_property": ["r²SCAN single point with band energies, 5 runs (10 atoms, 320 k-points): from 12 s (bands at 105 k-points) to 35 s (bands at 594 k-points) on 16 vCPUs (AMD EPYC), summing to 2.0 min.", "BoltzTraP2, band interpolation and Boltzmann transport, 3 runs (10 atoms, 6 bands): from 3 s (105 irreducible k-points) to 4 s (594 irreducible k-points) on 4 vCPUs (Intel Xeon), summing to 10 s.", "Together these used 33 vCPU-minutes."]}}